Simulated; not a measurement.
{"formula": "MgV6O15", "space_group": "Cm", "property": "surface energy and work function", "of": {"face": "(0 0 1)", "terminations": ["half a plane of O, with VO at 1.41 Å beneath it as cut", "half a plane of O, with 2 O at 0.47 Å beneath it as cut"]}, "method": {"name": "r²SCAN on a slab", "program": "dft", "known_error": "In our r²SCAN tests on four faces of Fe and Ni, work functions were 0.25 to 1.0 eV too low, and Fe's mean surface energy matched measurement; other magnets' are untested."}, "notes": ["The slab was started in the crystal's magnetic order, and no other was tried at the face.", "The surface stress is rough: in our test on one face of a metal, it went from 0.8 to 1.9 N/m with the mesh and the thickness.", "The moments are sizes, for each element's outermost atoms, however deep those lie. Each is within a sphere whose radius is about 0.4 of its atom's shortest bond, so a change in that bond at the face changes the value by that alone.", "The cut leaves half of one plane on each side, and a face that ends in a whole plane can have very different values.", "The cut breaks 5.5 V–O (1.58 to 1.90 Å) bonds per nm², for the two new faces together.", "The slab's two sides differ, so its energy and stress are their means, and any pair of numbers is in the order of the terminations.", "The slab's atoms weren't shaken in DFT, so any distortion that orders the orbitals at the face may have been missed. In our tests with a U on six faces whose ions have a choice of orbitals, shaking lowered two surface energies, by 12 and 23%.", "The slab is bare and stoichiometric. A learned potential (PET-OMat) chose its cut and starting positions, from which r²SCAN relaxed it, with its middle held. A reconstruction may have been missed, and no other thickness was tried.", "The remaining notes are on the crystal's structure and ground state.", "Without a U, r²SCAN can turn an insulating oxide or halide with moments into a metal.", "r²SCAN can give a metal moments that are too large, or that the real one lacks, and can choose the wrong order."], "caution": "Some of these results are doubtful; see the notes after them.", "structure": {"cell": {"a": 15.395, "b": 3.561, "c": 10.105, "beta": 111.85}, "sites": [["Mg", "2a", 0, 0, 0], ["V", "2a", 0.0908, 0, 0.7346], ["V", "2a", 0.27, 0, 0.0433], ["V", "2a", 0.3184, 0, 0.7409], ["V", "2a", 0.6357, 0, 0.516], ["V", "2a", 0.6848, 0, 0.2075], ["V", "2a", 0.8499, 0, 0.5049], ["O", "2a", 0.0868, 0, 0.8957], ["O", "2a", 0.162, 0, 0.5787], ["O", "2a", 0.2186, 0, 0.1994], ["O", "2a", 0.2465, 0, 0.857], ["O", "2a", 0.3422, 0, 0.5605], ["O", "2a", 0.3809, 0, 0.1083], ["O", "2a", 0.4235, 0, 0.8726], ["O", "2a", 0.534, 0, 0.4017], ["O", "2a", 0.5685, 0, 0.1188], ["O", "2a", 0.6129, 0, 0.7004], ["O", "2a", 0.7076, 0, 0.4059], ["O", "2a", 0.736, 0, 0.0558], ["O", "2a", 0.7981, 0, 0.6965], ["O", "2a", 0.8578, 0, 0.3533], ["O", "2a", 0.977, 0, 0.6265]], "relaxed_in": "r²SCAN", "starting_structure": "a calculated one from the Materials Project", "slab": {"atoms": 88, "thickness_A": 18.8, "surface_cell": {"a": 7.12, "b": 7.9, "gamma": 77.0}}}, "values": {"mean_surface_energy_J_per_m2": 0.56, "work_function_eV": [5.28, 6.65], "mean_tensile_surface_stress_averaged_over_directions_N_per_m": -0.3, "outer_atoms_move_out_from_slab_middle_A": [{"O": 0.27}, {"O": 0.04}], "moment_within_spheres_of_topmost_atoms_μB": [{"V": {"least": 0.01, "greatest": 0.71}}, {"V": {"least": 0.09, "greatest": 0.81}}], "their_moment_within_spheres_in_the_crystal_μB": [{"V": 0.6}, {"V": 0.29}]}, "ground_state": {"method": "r²SCAN", "program": "dft", "energy_above_hull_meV_per_atom": 50, "magnetic_order": "ferromagnetic", "kind_of_order_is_decided_in_this_method": false}, "notes_on_the_results": {"notes": ["Relaxing forms new V–O bonds of 1.58 Å in place of severed ones.", "It moves O atoms by up to 2.6 Å, so the values are of a face that has rearranged, and may no longer end as it was cut.", "In r²SCAN+U (U = 1 eV on V) the crystal is a metal. Here it's relaxed and cut without the U, which our slabs keep only for closed shells, or for magnets with a clear gap. The slab's d or f electrons may still have settled in other orbitals than the crystal's, which isn't checked directly.", "The remaining notes are on the crystal's structure and ground state.", "The crystal's relaxation moved far from the starting structure.", "The crystal's relaxation began in space group P1 with 22 atoms in the primitive cell, and ended within 0.03 Å of the higher symmetry of space group Cm.", "The magnetic order is undecided, since the lowest states are too close to rank with confidence.", "The ground state's Fermi level lies about 0.9 eV above a gap of about 1.3 eV, with 2 electrons between them for every 22 atoms."]}, "run_times": {"this_property": ["The learned potential PET-OMat, first guess at the structure, which DFT may not use (22 atoms): 11 s on 4 vCPUs (AMD EPYC).", "The learned potential PET-OMat, screening and relaxations of candidate slabs, 4 runs: from 3.9 min (at most 96 atoms, 1 face) to 8.9 min (at most 96 atoms, 13 faces) on 16 vCPUs (AMD EPYC), summing to 24 min.", "r²SCAN relaxation in a fixed cell, 4 runs (spin-polarised, cell with vacuum): from 2.2 min (44 atoms, 44 k-points, 8 steps) to 13 min (88 atoms, 30 k-points, 7 steps) on 16 vCPUs, summing to 25 min.", "r²SCAN single point, 7 runs (spin-polarised): from 3.1 min (66 atoms, 64 k-points, cell with vacuum) to 7.6 min (22 atoms, 960 k-points) on 16 vCPUs, summing to 41 min.", "Together these used 24 vCPU-hours.", "These runs were for 4 cuts of its faces together."]}}